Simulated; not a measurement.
{"formula": "CuAu", "space_group": "P4/mmm", "property": "vacancy", "of": {"defect": "Au vacancy", "ends_as": "Cu on Au's site, 4.9 Å from a vacancy of Cu", "charge": 0}, "method": {"name": "r²SCAN supercell, relaxed in a fixed cell", "program": "dft", "known_error": "In 25 pure metals the vacancy's energy was 0.3 eV from the measured one on average and up to 1.1 eV off; no alloy or metallic compound was checked, and of magnetic compounds only two oxides, whose O vacancies were 0.3 and 0.9 eV too high."}, "notes": ["Those differ slightly, which adds to the error of any difference between the runs, and can by itself fail a check.", "It is in a supercell of 50 atoms that repeats every 9.3 Å.", "In the compound the chemical potential of Au is at most its element's, and wherever it is lower, the vacancy costs less by as much.", "The values leave out spin–orbit coupling."], "values": {"formation_energy_with_its_atom_put_in_its_element_eV": 0.76, "the_same_with_no_atom_moved_eV": 1.27, "element_as": "fcc Au (space group Fm-3m)", "change_of_net_moment_muB": 0.0}, "structure": {"cell": {"a": 2.864, "c": 3.543}, "sites": [["Cu", "1a", 0, 0, 0], ["Au", "1d", 0.5, 0.5, 0.5]], "relaxed_in": "r²SCAN", "starting_structure": "a measured one from the Crystallography Open Database"}, "ground_state": {"method": "r²SCAN", "program": "dft", "energy_above_hull_meV_per_atom": 0, "magnetic_order": "none"}, "notes_on_the_results": {"notes": ["Relaxing moves the nearest atoms: 8 Cu by 0.07 Å inwards on average; 4 Au by 0.06 Å inwards on average. One Cu atom moves into the empty site and leaves its own, so the defect is an antisite, 4.9 Å from a vacancy of Cu. The distances that shorten by 0.4 Å or more, to under 3.6 Å, are 1 Cu–Cu from 6.40 to 2.61 Å, 1 Cu–Cu from 5.38 to 2.61 Å, 1 Cu–Cu from 4.56 to 2.62 Å, 1 Cu–Cu from 4.05 to 2.62 Å, 1 Cu–Cu from 6.73 to 2.63 Å, 1 Cu–Cu from 7.32 to 2.63 Å and 5 more, which may include new bonds.", "A learned potential (PET-OMat) gave DFT its first guess, and found no other low minimum by pushing the atoms around this vacancy. The potential also relaxed nearby atoms of other elements into the empty site. Only its lowest result was a further starting structure for DFT, with one Cu moved in from 4.9 Å away, though the nearest Cu lies at 2.7 Å. That led to the lowest form. A form with the site still empty could persist behind a barrier, which wasn't calculated. Such a search can miss a still lower form. Also relaxed: the same site from its first guess, 0.36 eV higher (its largest move is Cu's 0.09 Å)."]}, "run_times": {"this_property": ["The learned potential PET-OMat, relaxations of a supercell with a vacancy (49 atoms, 1 defect position): 21 s on 16 vCPUs (Intel Xeon).", "r²SCAN relaxation in a fixed cell (49 atoms, 3×3×3 k-mesh, 3 steps): 7.8 min on 16 vCPUs (Intel Xeon).", "r²SCAN single point, 3 runs (49 atoms, 3×3×3 k-mesh): from 35 s to 3.1 min (spin-polarised) on 16 vCPUs (AMD EPYC), summing to 6.5 min.", "r²SCAN single point, 2 runs (2 atoms): 14 s (675 k-points) and 86 s (5,400 k-points) on 4 vCPUs (AMD EPYC).", "r²SCAN single point (49 atoms, 216 k-points): 3.1 min on 32 vCPUs (AMD EPYC).", "r²SCAN relaxation in a fixed cell, 2 runs (3×3×3 k-mesh, 4 steps): 3.6 min (49 atoms) and 3.8 min (50 atoms) on 16 vCPUs (Intel Xeon).", "r²SCAN single point, 2 runs (49 atoms, 3×3×3 k-mesh, spin-polarised): 7.3 to 9.2 min each on 4 vCPUs (Intel Xeon).", "r²SCAN single point (49 atoms, 216 k-points): 12 min on 16 vCPUs (Intel Xeon).", "Together these used 12 vCPU-hours.", "Its runs, timed or not, include those on the perfect crystal, but not any shared ones behind its element's energy.", "Besides those, the learned potential PET-OMat, relaxations with an atom of another element moved into the empty site: 4 min on 16 vCPUs (AMD EPYC), for 64 vacancies at once."]}}